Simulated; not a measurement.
{"title": "H₂O replacing H on (*Si)₂(*SiH)SiH, on Si(100)-(2×1), with one H on each dimer atom", "sort": "exchange of an end group", "process": "chemical etching, by neutral molecules or atoms in a vacuum, with no ions, light or solvent", "equation": "(*Si)₂(*SiH)SiH + H₂O(g) → (*Si)₂(*SiH)Si(OH) + H₂(g)", "notation": "A star marks an atom that is bound to the rest of the solid, a dot a dangling bond, and (g) one molecule or atom in the gas.", "surface": "Si(100)-(2×1), with one H on each dimer atom.", "molecules": ["H₂O, water"], "series": [{"series": "A molecule breaks one of a surface atom's bonds (the proton's relay: none; the surface: Si(100)-(2×1), with one H on each dimer atom; the site: 1; the bond: to H; the atom's end groups: H; the atom's bonds to the solid: 3)", "what_changes": "the etchant", "here": "H₂O"}, {"series": "A molecule breaks one of a surface atom's bonds (the etchant: H₂O; the surface: Si(100)-(2×1), with one H on each dimer atom; the site: 1; the bond: to H; the atom's end groups: H; the atom's bonds to the solid: 3)", "what_changes": "the proton's relay", "here": "none"}, {"series": "A molecule breaks one of a surface atom's bonds (the etchant: H₂O; the proton's relay: none; the atom's end groups: H; the atom's bonds to the solid: 3; the kind of bond: an end group's)", "what_changes": "the surface and its site", "here": "Si(100)-(2×1), with one H on each dimer atom; site 1; (*Si)₂(*SiH)SiH; bond to H"}], "method": {"slab": "The slab was cut from the bulk crystal, with 7 atomic layers and an H-capped back. The lowest 2 layers and their H are held. For this record DFT relaxed all but the 32 held atoms of the slab's 80 (Si₅₆H₂₄), in a periodic cell of 10.87 by 10.87 Å at 90° (1.18 nm²) that is 25 Å high.", "dft": "Plane-wave PAW DFT, with a cutoff of 540 eV (around which the plane waves fade out), a 2×2 mesh of k-points shifted from Γ by 0.5 and 0.5 of a step, Gaussian smearing of 0.01 eV and a dipole correction. Each gas is one molecule in a box, at the same cutoff. Structures were converged on r²SCAN+rVV10's own forces, to 0.03 eV/Å unless a doubt says otherwise, by our optimiser, in which a learned potential only chooses the next point. Each energy is then a single point with a search for lower electronic states, magnetic ones included. The values in HSE06-D3(BJ), rev-vdW-DF2, RPBE and ωB97M-V are such single points on r²SCAN+rVV10's structures, and not those methods' own minima or saddles. RPBE has no dispersion term, so can put a state that dispersion binds, as it does a large adsorbed molecule, far too high.", "search": "Paths were searched with the potential PET-MAD (PET-MAD-S 1.6, learned from r²SCAN without spin), with D3(BJ) added. From 1 choice of reacting atoms it relaxed 112 poses with the bonds half made, tried to climb from 16 of them to saddles, and drove the bonds from 10 other starts, and found 26 paths, repeats included. 2 of the lowest paths were then tried in DFT. The record gives one that runs downhill from the gas if there is one, and otherwise the lowest, preferring those without side reactions. Each saddle has a negative curvature in DFT, and was followed down on both sides. A lower path, or another reaction altogether, may exist. Any barrier between the gas and the path's start wasn't searched for in DFT. Beside those counts, a second search from 40 new starts, with another learned potential, offered DFT one further path. The lowest product was also sought by a second search, from new starts.", "clusters": "A value “on a cluster” is the slab's in ωB97M-V, plus the named method's less ωB97M-V's on H12OSi4, which is cut from each structure around the reacting atoms, with H on its 8 cut bonds. A gas is its own cluster. Those runs are the DFT code's, all-electron and scalar-relativistic, with the functionals in x2c-TZVPPall with added diffuse functions, and with no counterpoise correction. CCSD(T) is on restricted Hartree–Fock orbitals, with a frozen core and frozen natural orbitals, in x2c-TZVPPall, and MP2 adds the step to x2c-QZVPPall with diffuse functions, without extrapolating. Whatever the cluster leaves out, such as most of a molecule's binding by dispersion, stays the hybrid's. As a test of the cut, the change from r²SCAN+rVV10 to ωB97M-V in the barrier differs by 0.03 eV between cluster and slab, or 2% of that value.", "zero_point_terms": "They are harmonic, from the vibrations of 9 atoms at and around the reacting bonds, with all the others held.", "warnings": "The optimiser's points go through the program's interface for dynamics, which can warn of a trajectory's energy whenever the search jumps to an unrelated structure. A real change of electronic state at a given structure shows against its single point, and is then listed as a doubt."}, "known_errors": ["Where 17 saddles from the same search were set against experiments, mostly for small molecules on silicon and metals, r²SCAN+rVV10's energy from the gas was off by 0.38 eV on average (70% of their mean size), and too low in 16. Against seven measured activation energies of eliminations from silanes, halodisilanes and germanes in the gas, r²SCAN+rVV10 with zero-point terms was off by 0.18 eV on average (8%), and missed our mark on the changes between like reactions (0.28 eV off, or about 100% of their mean size). On those molecules ωB97M-V (7%) and CCSD(T) (5%) met our marks. The highest step of one atom's removal didn't predict the measured activation energies of eight whole etches of Si and SiO₂, and missed our mark. Three of those, all by halogens or their atoms, had a stage for which no path to a stable product was found, and the other five were off by 0.8 eV on average (about 80%).", "In a random 44 steps with a whole barrier, a harder search from another seed moved that by a mean 0.04 eV (3%), and lowered no highest saddle by over 0.05 eV, but in two it found only a barrier 0.3 or 0.5 eV (5 or 48%) higher. Of eight with a partial or stray path, it lowered one by 1.05 eV (75% of those barriers' mean). Of 11 with no barrier, it gave a saddle in one. ", "Energies are electronic ones, extrapolated to no smearing, with no zero-point, thermal or entropy terms and no spin–orbit coupling. They hold for this slab and coverage, and the slab's size wasn't varied for this case."], "doubts": ["This is the flat monohydride, whereas a wafer that was last cleaned in HF is rougher and richer in H."], "reacting_bonds": {"mechanism_searched": "The reacting Si atom gains OH, and the H atom from which it parts gains H.", "site_and_mechanism": "directly", "bonds_to_form": ["Si49–O81", "H73–H82"], "bonds_to_break": ["O81–H82", "Si49–H73"]}, "outcome": "One saddle was found on the path.", "values": [{"quantity": "barrier", "definition": "The energy of the saddle less that of the adsorbed complex. The path itself starts 0.05 eV above the latter, and no barrier between those two was calculated.", "eV": {"r²SCAN+rVV10": 1.61, "CCSD(T) on a cluster": 1.91, "HSE06-D3(BJ)": 1.67, "rev-vdW-DF2": 1.54, "RPBE": 1.6, "ωB97M-V": 1.81}, "agreement": "The slab's 4 methods with dispersion span 0.27 eV, or 17% of r²SCAN+rVV10's value.", "zero_point_term_to_add_eV": {"r²SCAN+rVV10": -0.11}}, {"quantity": "saddle's energy from the gas", "definition": "The energy of the saddle less that of the reactants apart. It's negative where the saddle lies below the gas's level.", "eV": {"r²SCAN+rVV10": 1.36, "CCSD(T) on a cluster": 1.66, "HSE06-D3(BJ)": 1.45, "rev-vdW-DF2": 1.33, "RPBE": 1.71, "ωB97M-V": 1.55}, "agreement": "The slab's 4 methods with dispersion agree on the sign, and span 0.22 eV, or 16% of r²SCAN+rVV10's value. RPBE, without dispersion, has the same sign as r²SCAN+rVV10.", "zero_point_term_to_add_eV": {"r²SCAN+rVV10": -0.06}}, {"quantity": "reverse barrier", "definition": "The energy of the saddle less that of the path's end.", "eV": {"r²SCAN+rVV10": 2.01, "CCSD(T) on a cluster": 2.27, "HSE06-D3(BJ)": 2.0, "rev-vdW-DF2": 1.97, "RPBE": 2.02, "ωB97M-V": 2.17}, "agreement": "The slab's 4 methods with dispersion span 0.20 eV, or 10% of r²SCAN+rVV10's value.", "zero_point_term_to_add_eV": {"r²SCAN+rVV10": 0.01}}, {"quantity": "largest rise", "definition": "Each method's own largest rise from one state to a later one, between the reactants and the products, among the states that it calculated. In r²SCAN+rVV10 it's from the adsorbed complex to the saddle.", "eV": {"r²SCAN+rVV10": 1.61, "CCSD(T) on a cluster": 1.91, "HSE06-D3(BJ)": 1.67, "rev-vdW-DF2": 1.54, "RPBE": 1.71, "ωB97M-V": 1.81}, "agreement": "The slab's 4 methods with dispersion span 0.27 eV, or 17% of r²SCAN+rVV10's value.", "zero_point_term_to_add_eV": {"r²SCAN+rVV10": -0.11}}, {"quantity": "adsorption energy", "definition": "The energy of the adsorbed complex less that of the reactants apart. It's negative where the gas binds, before it reacts. Only places near the reacting sites were searched.", "eV": {"r²SCAN+rVV10": -0.25, "CCSD(T) on a cluster": -0.25, "HSE06-D3(BJ)": -0.22, "rev-vdW-DF2": -0.21, "RPBE": 0.11, "ωB97M-V": -0.26}, "agreement": "The slab's 4 methods with dispersion agree on the sign, and span 0.05 eV, or 20% of r²SCAN+rVV10's value. RPBE, without dispersion, has the opposite sign to r²SCAN+rVV10.", "zero_point_term_to_add_eV": {"r²SCAN+rVV10": 0.05}}, {"quantity": "reaction energy", "definition": "The energy of the products apart less that of the reactants apart. It's negative where the step releases energy. The surface after was relaxed from this path's end, and may not be in its lowest form.", "eV": {"r²SCAN+rVV10": -0.6, "CCSD(T) on a cluster": -0.52, "HSE06-D3(BJ)": -0.46, "rev-vdW-DF2": -0.58, "RPBE": -0.39, "ωB97M-V": -0.53}, "agreement": "The slab's 4 methods with dispersion agree on the sign, and span 0.14 eV, or 23% of r²SCAN+rVV10's value. RPBE, without dispersion, has the same sign as r²SCAN+rVV10.", "zero_point_term_to_add_eV": {"r²SCAN+rVV10": -0.14}}, {"quantity": "reaction energy before anything leaves", "definition": "The energy of the path's end less that of the reactants apart.", "eV": {"r²SCAN+rVV10": -0.65, "CCSD(T) on a cluster": -0.61, "HSE06-D3(BJ)": -0.56, "rev-vdW-DF2": -0.64, "RPBE": -0.31, "ωB97M-V": -0.62}, "agreement": "The slab's 4 methods with dispersion agree on the sign, and span 0.09 eV, or 14% of r²SCAN+rVV10's value. RPBE, without dispersion, has the same sign as r²SCAN+rVV10.", "zero_point_term_to_add_eV": {"r²SCAN+rVV10": -0.07}}, {"quantity": "desorption energy of what leaves", "definition": "The energy of the products apart less that of the path's end. It includes the surface's relaxation afterwards, and no barrier to it was searched for.", "eV": {"r²SCAN+rVV10": 0.05, "CCSD(T) on a cluster": 0.09, "HSE06-D3(BJ)": 0.09, "rev-vdW-DF2": 0.06, "RPBE": -0.08, "ωB97M-V": 0.09}, "agreement": "The slab's 4 methods with dispersion agree on the sign, and span 0.04 eV. RPBE, without dispersion, has the opposite sign to r²SCAN+rVV10.", "zero_point_term_to_add_eV": {"r²SCAN+rVV10": -0.08}}], "rate_constants": {"about": "log₁₀ of rates in s⁻¹ over one saddle at one site, by harmonic transition-state theory. Each takes its method's energies, and r²SCAN+rVV10's quantum vibrations of the atoms that the zero-point terms cover, with those under 50 cm⁻¹ raised to that. The spread is that of the methods with dispersion. It isn't the whole error, since tunnelling, other paths, anharmonic motion and the other atoms' entropy are left out. None is given where a barrier is too low for the theory, or from a molecule that the method binds by under 3kT. They haven't been checked against measurements, and aren't rates of growth or etching.", "tables": [{"of": "From the gas over the saddle. It's for a free site and an ideal gas at 1 Torr, and holds while adsorbed molecules mostly desorb again. None is given where they would mostly fill the site.", "rates": [{"celsius": 25, "log10_per_second": {"r²SCAN+rVV10": -19.1, "CCSD(T) on a cluster": -24.2, "HSE06-D3(BJ)": -20.6, "rev-vdW-DF2": -18.6, "RPBE": -25.0, "ωB97M-V": -22.3}, "spread_in_decades": 5.6}, {"celsius": 250, "log10_per_second": {"r²SCAN+rVV10": -9.7, "CCSD(T) on a cluster": -12.6, "HSE06-D3(BJ)": -10.5, "rev-vdW-DF2": -9.4, "RPBE": -13.1, "ωB97M-V": -11.5}, "spread_in_decades": 3.2}, {"celsius": 600, "log10_per_second": {"r²SCAN+rVV10": -4.6, "CCSD(T) on a cluster": -6.3, "HSE06-D3(BJ)": -5.1, "rev-vdW-DF2": -4.4, "RPBE": -6.6, "ωB97M-V": -5.6}, "spread_in_decades": 1.9}]}, {"of": "From the adsorbed complex over the saddle. The molecule can desorb instead, so this doesn't rank gases by how readily they react.", "rates": [{"celsius": 25, "log10_per_second": {"r²SCAN+rVV10": -13.4, "CCSD(T) on a cluster": -18.5, "HSE06-D3(BJ)": -14.5, "rev-vdW-DF2": -12.3, "RPBE": null, "ωB97M-V": -16.8}, "spread_in_decades": 6.2}, {"celsius": 250, "log10_per_second": {"r²SCAN+rVV10": -2.7, "CCSD(T) on a cluster": -5.6, "HSE06-D3(BJ)": -3.3, "rev-vdW-DF2": -2.1, "RPBE": null, "ωB97M-V": -4.7}, "spread_in_decades": 3.5}]}]}, "notes": ["A separate search over sites and conformers found no product of this equation alone that lies more than 0.05 eV below this path's."], "states": {"about": "All of these are r²SCAN+rVV10's, unless a key names another method. An atom's number is its place in the cell, and a bonded neighbour is any atom within about 1.3 times the sum of the covalent radii, which at a saddle can be a mere contact. Energies count from the surface before the step, with any arriving gas far away. An imaginary wavenumber is from DFT's curvature along a direction that the optimiser's model gave, so its size is a lower limit. Stiff vibrations are the harmonic ones above 1300 cm⁻¹, of the atoms around the reacting bonds alone. Bader's charges are left out where their basins were doubtful, and on a slab with covalent bonds between like atoms, where their signs can mislead. Löwdin's are on another scale, and are too positive by the electrons that their orbitals miss, as their mean shows. A slab's gap and edges are those of the whole thin slab at its k-points, surface states and underside included, so they aren't the material's own. Those points omit Γ, so they can overstate even the slab's gap, and serve only to compare states. Where a molecule has no bound empty level, its LUMO is a state of its box. The dipole is the whole cell's, and is positive where its positive end is on top.", "in_order": [{"state": "the surface before the step", "is": "a minimum", "lengths_Å": {"Si49–H73": 1.49}, "stiff_vibrations_per_cm": [2154, 2161], "bonded_neighbours_Å": {"Si49": "H73 1.49, Si41 2.36, Si48 2.36, Si52 2.41", "H73": "Si49 1.49"}, "loewdin_charges_e": {"Si49": 0.15, "H73": -0.04, "mean of all atoms": 0.04}, "gap_eV": {"r²SCAN+rVV10": 1.69, "HSE06-D3(BJ)": 2.12}, "band_edges_from_the_vacuum_eV": {"r²SCAN+rVV10": {"highest_filled": -5.24, "lowest_empty": -3.56}, "HSE06-D3(BJ)": {"highest_filled": -5.49, "lowest_empty": -3.37}}, "dipole_e_Å": 0.04}, {"state": "the arriving gas", "is": "a molecule of H₂O", "lengths_Å": {"O81–H82": 0.96}, "stiff_vibrations_per_cm": [1642, 3811, 3913], "bonded_neighbours_Å": {"O81": "H82 0.96, H83 0.96", "H82": "O81 0.96"}, "loewdin_charges_e": {"O81": -0.73, "H82": 0.43, "mean of all atoms": 0.04}, "homo_lumo_gap_eV": {"r²SCAN+rVV10": 7.22, "HSE06-D3(BJ)": 7.97}}, {"state": "the adsorbed complex", "is": "a minimum off the path, the lowest that was found with the gas whole, which may lie at another site", "energy_eV": -0.25, "lengths_Å": {"O81–H82": 0.96, "H82–H73": 2.05, "H82–Si49": 2.96}, "stiff_vibrations_per_cm": [1630, 2109, 2154, 3753, 3854], "bonded_neighbours_Å": {"Si49": "H73 1.50, Si41 2.36, Si48 2.36, Si52 2.40", "H73": "Si49 1.50", "O81": "H83 0.96, H82 0.96", "H82": "O81 0.96"}, "loewdin_charges_e": {"Si49": 0.14, "H73": -0.07, "O81": -0.71, "H82": 0.41, "mean of all atoms": 0.04}, "gap_eV": {"r²SCAN+rVV10": 1.68, "HSE06-D3(BJ)": 2.11}, "dipole_e_Å": 0.1}, {"state": "the path's start", "is": "a minimum", "energy_eV": -0.19, "lengths_Å": {"Si49–O81": 3.38, "H73–H82": 2.49, "O81–H82": 0.96, "Si49–H73": 1.49}}, {"state": "the saddle", "is": "a saddle", "energy_eV": 1.36, "lengths_Å": {"Si49–O81": 1.89, "H73–H82": 1.15, "O81–H82": 1.13, "Si49–H73": 1.76}, "angles_deg": {"H82–O81–Si49": 75, "H73–Si49–O81": 70, "O81–H82–H73": 134, "Si49–H73–H82": 80}, "imaginary_wavenumber_per_cm": 1144, "stiff_vibrations_per_cm": [1328, 1589, 1921, 2122, 3719], "bonded_neighbours_Å": {"Si49": "H73 1.76, O81 1.89, Si41 2.35, Si48 2.35, Si52 2.50", "H73": "Si49 1.76", "O81": "H83 0.97, H82 1.13, Si49 1.89", "H82": "O81 1.13"}, "loewdin_charges_e": {"Si49": 0.44, "H73": -0.21, "O81": -0.65, "H82": 0.33, "mean of all atoms": 0.04}, "gap_eV": {"r²SCAN+rVV10": 1.66, "HSE06-D3(BJ)": 2.1}, "dipole_e_Å": 0.28}, {"state": "the path's end", "is": "a minimum", "energy_eV": -0.65, "lengths_Å": {"Si49–O81": 1.66, "H73–H82": 0.75, "O81–H82": 2.48, "Si49–H73": 4.16}, "stiff_vibrations_per_cm": [2146, 3840, 4369], "bonded_neighbours_Å": {"Si49": "O81 1.66, Si48 2.35, Si41 2.36, Si52 2.42", "H73": "H82 0.75", "O81": "H83 0.96, Si49 1.66", "H82": "H73 0.75"}, "loewdin_charges_e": {"Si49": 0.62, "H73": 0.01, "O81": -0.74, "H82": 0.04, "mean of all atoms": 0.04}, "gap_eV": {"r²SCAN+rVV10": 1.65, "HSE06-D3(BJ)": 2.08}, "dipole_e_Å": 0.11}, {"state": "the surface after the step", "is": "a minimum", "lengths_Å": {"Si49–O81": 1.66}, "stiff_vibrations_per_cm": [2146, 3844], "bonded_neighbours_Å": {"Si49": "O81 1.66, Si48 2.35, Si41 2.36, Si52 2.42", "O81": "H83 0.96, Si49 1.66"}, "loewdin_charges_e": {"Si49": 0.63, "O81": -0.74, "mean of all atoms": 0.04}, "gap_eV": {"r²SCAN+rVV10": 1.65, "HSE06-D3(BJ)": 2.09}, "band_edges_from_the_vacuum_eV": {"r²SCAN+rVV10": {"highest_filled": -5.12, "lowest_empty": -3.47}, "HSE06-D3(BJ)": {"highest_filled": -5.38, "lowest_empty": -3.29}}, "dipole_e_Å": 0.11}, {"state": "the leaving gas", "is": "a molecule of H₂", "lengths_Å": {"H73–H82": 0.74}, "stiff_vibrations_per_cm": [4432], "bonded_neighbours_Å": {"H73": "H82 0.74", "H82": "H73 0.74"}, "loewdin_charges_e": {"H73": 0.04, "H82": 0.04, "mean of all atoms": 0.04}, "homo_lumo_gap_eV": {"r²SCAN+rVV10": 10.91, "HSE06-D3(BJ)": 11.49}}]}, "structures": {"about": "Positions in Å of the reacting groups and the atoms that hold them, with the vacuum along +z. The minima and saddles are r²SCAN+rVV10's. The slab is periodic in its plane, so two bonded atoms may be printed a cell apart.", "the path's start": "Si41 4.15 6.71 13.74; Si48 1.44 4.00 13.72; Si49 3.22 4.91 14.96; Si52 4.92 3.21 14.97; H73 2.80 5.30 16.33; O81 5.38 5.35 17.51; H82 4.76 6.06 17.67; H83 6.24 5.75 17.69", "the saddle": "Si41 4.16 6.72 13.70; Si48 1.43 3.99 13.71; Si49 3.12 5.04 14.96; Si52 4.89 3.27 14.94; H73 1.98 6.22 15.58; O81 3.14 5.02 16.85; H82 2.45 5.87 16.57; H83 3.98 5.25 17.28", "the path's end": "Si41 4.15 6.72 13.72; Si48 1.43 4.00 13.74; Si49 3.22 4.93 14.95; Si52 4.94 3.22 14.93; H73 -0.48 5.42 16.78; O81 2.72 5.32 16.49; H82 0.27 5.40 16.81; H83 3.38 5.70 17.07"}, "run_times": ["search for the step's paths with the learned potential PET-MAD and D3(BJ) (83 atoms): 1,059 s on 16 vCPUs (AMD EPYC).", "starts for a second search with the learned potential PET-MAD and D3(BJ) (83 atoms): 224 s on 8 vCPUs (AMD EPYC).", "searches for saddles and their ends with a learned potential, and not DFT (83 atoms): 48 s on one shared H100.", "single points on a second search's paths with the learned potential PET-MAD and D3(BJ) (83 atoms): 27 s on 4 vCPUs (AMD EPYC).", "r²SCAN+rVV10 relaxation, with the learned potential PET-MAD choosing the steps, 9 runs (80 to 83 atoms): 29 to 125 s each on 16 vCPUs (AMD EPYC, Intel Xeon).", "r²SCAN+rVV10 single point, with a search for lower electronic states, 12 runs (80 to 83 atoms): 47 to 98 s each on 16 vCPUs (AMD EPYC, Intel Xeon).", "r²SCAN+rVV10 relaxation of a molecule in the DFT code, with the learned potential PET-MAD choosing the steps, 2 runs (2 to 3 atoms): 9 to 21 s each on 8 vCPUs (AMD EPYC).", "r²SCAN+rVV10 single point of a molecule in the DFT code, with a search for lower electronic states, 2 runs (2 to 3 atoms): 13 to 31 s each on 8 vCPUs (AMD EPYC).", "r²SCAN+rVV10 search for saddles and their ends in the DFT code, with the learned potential PET-MAD choosing the steps (83 atoms): 743 s on 16 vCPUs (AMD EPYC).", "search for the lowest product with the learned potential PET-MAD and D3(BJ) (83 atoms): 184 s on 16 vCPUs (AMD EPYC).", "first guesses at the step's saddles with the learned potential PET-MAD and D3(BJ) (83 atoms): 258 s on 16 vCPUs (AMD EPYC).", "relaxations with a learned potential, and not DFT (81 atoms): 20 s on one shared H100.", "checks of the proposed structures with the learned potential PET-MAD and D3(BJ) (83 atoms): 20 s on 8 vCPUs (AMD EPYC).", "rev-vdW-DF2 single point of a molecule in the DFT code, with a search for lower electronic states, 2 runs (2 to 3 atoms): 9 to 17 s each on 8 vCPUs (AMD EPYC).", "RPBE single point of a molecule in the DFT code, with a search for lower electronic states, 2 runs (2 to 3 atoms): 6 to 10 s each on 8 vCPUs (AMD EPYC).", "HSE06-D3(BJ) single point of a molecule in the DFT code, with a search for lower electronic states, 2 runs (2 to 3 atoms): 11 to 14 s each on 8 vCPUs (AMD EPYC).", "ωB97M-V single point of a molecule in the DFT code, with a search for lower electronic states, 2 runs (2 to 3 atoms): 30 to 60 s each on 8 vCPUs (AMD EPYC).", "rev-vdW-DF2 single point, with a search for lower electronic states (80 atoms): 31 s on 16 vCPUs (AMD EPYC).", "RPBE single point, with a search for lower electronic states (80 atoms): 22 s on 16 vCPUs (AMD EPYC).", "HSE06-D3(BJ) single point, with a search for lower electronic states (80 atoms): 14 s on one H200.", "ωB97M-V single point, with a search for lower electronic states (80 atoms): 39 s on one H200.", "rev-vdW-DF2 single points on 4 structures in the DFT code, with a search for lower electronic states (83 atoms): 176 s on 16 vCPUs (AMD EPYC).", "RPBE single points on 4 structures in the DFT code, with a search for lower electronic states (83 atoms): 98 s on 16 vCPUs (AMD EPYC).", "HSE06-D3(BJ) single points on 4 structures in the DFT code, with a search for lower electronic states (83 atoms): 61 s on one H200.", "ωB97M-V single points on 4 structures in the DFT code, with a search for lower electronic states (83 atoms): 136 s on one H200.", "r²SCAN+rVV10 force constants by finite differences in the DFT code, 5 runs (80 to 83 atoms): 291 to 594 s each on 16 vCPUs (AMD EPYC, Intel Xeon).", "r²SCAN+rVV10 force constants by finite differences in the DFT code, 2 runs (2 to 3 atoms): 32 to 39 s each on 8 vCPUs (AMD EPYC).", "single points of a molecule or a capped cluster in HSE06-D3(BJ), ωB97M-V, r²SCAN+rVV10, in a triple-zeta basis, in the DFT code, 7 runs (2 to 17 atoms): 2 to 15 s each on 8 vCPUs (AMD EPYC).", "CCSD(T) of a molecule or a capped cluster in a triple-zeta basis, with MP2 in a quadruple-zeta one, in the DFT code, 7 runs (2 to 17 atoms): 3 to 140 s each on 8 vCPUs (AMD EPYC)."]}